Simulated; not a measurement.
{"material": "amorphous Al₇₅Te₂₅ oxide", "family": "optical oxide films and glasses", "design": {"base": "Al", "second": "Te", "second_percent": 25, "third": null, "third_percent": 0, "fourth": null, "fourth_percent": 0}, "nominal_atomic_percent": {"Al": 28.57, "O": 61.9, "Te": 9.52}, "method": "One cell of this glass, which learned potentials quenched from the melt and DFT then relaxed. One cell's values scatter about the glass's. Springs kept the hot anions from pairing. So fast a quench leaves more disorder than a real glass has, and the composition may really crystallise or unmix. VASP then calculated the cells in r²SCAN+rVV10 at one k-point, without spin. A cell counts as relaxed if no force is over 0.15 eV/Å. A learned potential proposes how the ions follow a strain or a field, and directions in which it slides are pinned. That can leave one cell's modulus a fifth too high. The moduli are Voigt's averages, an upper bound. Neighbours are counted within 1.32 times the cation's usual distance to its three nearest anions, and their means are over the cations. The mean bond length averages each kind of bond's median. The formation energy is from the elements' crystals and molecules, whose runs had their own cutoff and k-meshes, with no correction. The electrons' responses are plain r²SCAN's. The spectrum is of independent electrons on a finer mesh, with the empty bands raised by HSE06's shift. Tauc's line is fitted where α is 30,000 to 200,000 per cm, and no gap is given where it ends well below the cells' lowest transitions. The index is at 633 nm, from ε∞ in a finite field, with that spectrum's dispersion.", "check_against_measurements": {"summary": "Against measurements on dense films and bulk glasses of oxides and oxynitrides, this method's mean error, and its root-mean-square error in a change, were: density 1% low and 5% (45 cases); Young's modulus 18% low and 21% (29 cases); index 1% high and 3% (34 cases); dielectric constant κ 3% low and 37% (76 cases); Tauc gap 13% low and 23% (31 cases, and 1 with no value). Over amorphous materials of all sorts, they were 1% high and 2% for 50 bond lengths, and 1% high and 13% for 53 coordination numbers. No formation energy or thermal conductivity was compared.", "properties": {"density": {"bar": "met", "least_change_taken_as_resolved": "12%"}, "Young's modulus": {"bar": "missed, with an error in a change of 21% (23% among films), against a bar of 11% and 64% for predicting no change", "least_change_taken_as_resolved": "26%"}, "refractive index": {"bar": "missed, with an error in a change of 4.1% among films, against a bar of 3.5% and 19% for predicting no change", "least_change_taken_as_resolved": "7%"}, "dielectric constant κ": {"bar": "missed, with an error in a change of 37% (45% among films), against a bar of 15% and 90% for predicting no change", "least_change_taken_as_resolved": "57%"}, "Tauc gap": {"bar": "missed, with an error in a change of 23%, against a bar of 9% and 39% for predicting no change", "least_change_taken_as_resolved": "26%"}, "mean bond length": {"bar": "missed, with an error in a change of 2.7% among films, against a bar of 2% and 22% for predicting no change", "least_change_taken_as_resolved": "4%"}, "mean coordination number": {"bar": "missed, with an error in a change of 13% (15% among films), against a bar of 10% and 69% for predicting no change", "least_change_taken_as_resolved": "17%"}}}, "atoms_in_the_cell": {"Al": 28, "O": 62, "Te": 10}, "density_g_per_cm3": 4.042, "youngs_modulus_gpa": 87.179, "mean_coordination": 4.316, "mean_bond_length_angstrom": 1.826, "formation_energy_ev_per_atom": -2.569, "bulk_modulus_gpa": 55.397, "shear_modulus_gpa": 35.218, "failures": [], "structure_from_the_learned_potential": {"cubic_cell_side_angstrom": 10.719, "positions_angstrom": {"Al": [[9.11, 1.213, 6.36], [10.398, 6.788, 4.861], [8.26, 3.469, 8.252], [9.655, 4.452, 6.192], [6.13, 0.68, 5.617], [7.537, 8.732, 4.054], [4.864, 10.642, 10.379], [2.041, 4.684, 5.231], [8.549, 6.54, 0.693], [9.908, 0.939, 9.258], [7.926, 5.072, 3.725], [5.297, 2.369, 8.45], [10.327, 5.476, 9.34], [1.759, 6.265, 2.413], [7.172, 10.455, 8.318], [5.919, 3.175, 5.135], [5.707, 8.607, 6.71], [6.122, 6.597, 1.659], [0.248, 0.434, 3.855], [5.884, 7.66, 9.485], [9.985, 8.368, 2.68], [4.528, 5.191, 3.596], [8.071, 6.968, 6.473], [7.97, 0.77, 3.585], [2.774, 7.345, 6.317], [3.351, 10.561, 5.835], [1.75, 8.938, 4.212], [3.265, 8.367, 0.333]], "O": [[4.905, 6.128, 9.28], [9.324, 8.162, 1.012], [0.995, 1.351, 9.551], [2.527, 7.948, 2.898], [6.39, 4.758, 4.528], [9.197, 3.872, 3.435], [4.557, 7.349, 7.022], [4.591, 7.6, 1.418], [2.614, 0.455, 7.302], [3.201, 8.858, 5.359], [5.078, 10.186, 6.426], [1.442, 4.624, 1.432], [8.847, 2.322, 9.37], [1.231, 4.796, 9.347], [7.592, 0.408, 6.76], [8.652, 9.938, 2.64], [6.907, 1.952, 4.431], [5.536, 2.195, 6.556], [8.31, 1.716, 2.09], [8.693, 5.717, 5.282], [4.393, 3.487, 4.248], [9.143, 7.999, 4.191], [0.344, 1.845, 2.798], [10.328, 7.237, 9.348], [0.123, 6.751, 2.956], [5.174, 5.127, 1.972], [8.775, 2.968, 6.485], [6.529, 8.029, 2.789], [9.979, 0.277, 0.394], [1.149, 7.658, 5.269], [6.533, 3.758, 8.267], [6.629, 8.754, 8.251], [2.109, 2.918, 5.388], [1.876, 7.704, 7.831], [5.94, 0.621, 0.931], [6.993, 6.26, 7.643], [5.843, 0.674, 8.981], [1.753, 9.241, 10.332], [4.199, 0.894, 4.613], [6.991, 8.054, 5.635], [2.352, 6.741, 0.553], [6.835, 10.305, 4.31], [9.45, 0.761, 4.684], [0.338, 5.103, 5.417], [9.343, 5.216, 10.715], [3.938, 2.307, 1.883], [0.463, 9.569, 3.072], [9.47, 4.817, 7.934], [6.948, 7.094, 0.081], [3.544, 2.911, 8.269], [7.791, 5.919, 2.197], [8.675, 10.232, 9.211], [4.677, 6.862, 4.174], [2.954, 5.594, 6.348], [3.542, 9.944, 1.243], [2.64, 5.233, 3.622], [10.336, 0.832, 7.497], [5.175, 2.985, 10.24], [9.737, 7.495, 6.759], [3.413, 0.829, 10.006], [1.728, 0.037, 4.742], [4.674, 8.87, 9.957]], "Te": [[4.508, 8.45, 3.153], [5.232, 5.474, 7.538], [0.202, 8.459, 8.082], [8.417, 9.982, 0.647], [2.566, 4.886, 10.669], [1.881, 2.081, 7.827], [5.72, 2.529, 1.216], [2.01, 0.262, 0.393], [9.775, 2.903, 1.899], [3.04, 2.159, 3.756]]}}, "structure_relaxed_by_dft": {"cubic_cell_side_angstrom": 10.75, "positions_angstrom": {"Al": [[9.135, 1.205, 6.377], [10.426, 6.8, 4.863], [8.299, 3.469, 8.268], [9.692, 4.46, 6.204], [6.138, 0.68, 5.627], [7.556, 8.771, 4.053], [4.894, 10.705, 10.394], [2.045, 4.692, 5.199], [8.575, 6.565, 0.701], [9.94, 0.927, 9.281], [7.947, 5.074, 3.718], [5.328, 2.384, 8.449], [10.334, 5.497, 9.361], [1.76, 6.307, 2.427], [7.194, 10.485, 8.337], [5.945, 3.182, 5.14], [5.716, 8.623, 6.738], [6.148, 6.638, 1.68], [0.263, 0.446, 3.883], [5.903, 7.725, 9.557], [10.004, 8.406, 2.706], [4.55, 5.199, 3.606], [8.082, 6.973, 6.423], [7.994, 0.765, 3.597], [2.773, 7.354, 6.352], [3.362, 10.586, 5.864], [1.749, 8.97, 4.249], [3.278, 8.418, 0.377]], "O": [[4.982, 6.178, 9.323], [9.368, 8.182, 1.025], [1.003, 1.35, 9.574], [2.535, 7.974, 2.937], [6.411, 4.769, 4.531], [9.209, 3.869, 3.411], [4.564, 7.362, 7.063], [4.596, 7.637, 1.457], [2.612, 0.43, 7.339], [3.192, 8.874, 5.412], [5.093, 10.205, 6.439], [1.412, 4.69, 1.434], [8.877, 2.313, 9.383], [1.223, 4.843, 9.395], [7.61, 0.402, 6.775], [8.661, 9.936, 2.653], [6.935, 1.954, 4.442], [5.571, 2.206, 6.567], [8.353, 1.688, 2.097], [8.721, 5.71, 5.269], [4.415, 3.486, 4.248], [9.15, 8.01, 4.213], [0.324, 1.863, 2.829], [10.327, 7.263, 9.345], [0.127, 6.795, 2.981], [5.208, 5.166, 1.984], [8.822, 2.964, 6.5], [6.536, 8.047, 2.817], [10.003, 0.256, 0.391], [1.121, 7.703, 5.311], [6.572, 3.773, 8.277], [6.626, 8.786, 8.286], [2.115, 2.925, 5.312], [1.845, 7.651, 7.864], [5.965, 0.658, 0.912], [7.012, 6.268, 7.596], [5.862, 0.682, 8.987], [1.771, 9.286, 10.407], [4.215, 0.903, 4.653], [7.0, 8.1, 5.647], [2.368, 6.783, 0.566], [6.846, 10.34, 4.317], [9.477, 0.746, 4.701], [0.339, 5.112, 5.408], [9.339, 5.235, 10.73], [4.007, 2.35, 1.876], [0.455, 9.603, 3.11], [9.506, 4.816, 7.949], [6.978, 7.156, 0.107], [3.552, 2.857, 8.273], [7.822, 5.954, 2.208], [8.689, 10.253, 9.241], [4.685, 6.875, 4.195], [2.958, 5.609, 6.31], [3.531, 9.995, 1.303], [2.662, 5.258, 3.603], [10.354, 0.803, 7.518], [5.182, 2.988, 10.237], [9.754, 7.465, 6.755], [3.413, 0.824, 10.062], [1.747, 0.039, 4.767], [4.691, 8.929, 10.03]], "Te": [[4.521, 8.461, 3.195], [5.265, 5.507, 7.59], [0.179, 8.43, 8.044], [8.455, 9.987, 0.644], [2.544, 4.937, 10.719], [1.888, 2.048, 7.876], [5.755, 2.566, 1.173], [2.035, 0.259, 0.433], [9.794, 2.886, 1.904], [3.083, 2.152, 3.752]]}}, "run_times": ["melt and quench on the learned potential PET-MAD-S 1.6 (with VASP's single points, to correct its pressure), 6 runs (97 to 100 atoms): 5,083 to 8,747 s each on 4 vCPUs (AMD EPYC, Intel Xeon).", "r²SCAN+rVV10 relaxation in VASP, 6 runs (97 to 100 atoms): 267 to 523 s each on 16 vCPUs (AMD EPYC, Intel Xeon).", "r²SCAN response to a field in VASP, 4 runs (97 to 100 atoms): 989 to 1,216 s each on 16 vCPUs (AMD EPYC).", "r²SCAN+rVV10 force constants in VASP, 4 runs (97 to 100 atoms): 401 to 551 s each on 16 vCPUs (AMD EPYC).", "r²SCAN+rVV10 elastic constants in VASP, 6 runs (97 to 100 atoms): 519 to 956 s each on 16 vCPUs (AMD EPYC, Intel Xeon).", "HSE06 levels in VASP, 4 runs (97 to 100 atoms): 88 to 130 s each on 16 vCPUs (AMD EPYC, Intel Xeon).", "r²SCAN optical spectrum in VASP, 4 runs (97 to 100 atoms): 326 to 547 s each on 16 vCPUs (AMD EPYC, Intel Xeon)."]}